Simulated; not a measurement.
{"formula": "Cs3Sb2I9", "space_group": "P-3m1", "property": "relaxed structure and ground state", "method": {"name": "optB86b-vdW", "program": "VASP 6.6.1", "in_general": "The crystal is relaxed with density functional theory in VASP, a plane-wave PAW code, using optB86b-vdW, a nonlocal van der Waals functional, with spin. DFT starts from a learned potential's guess (PET-MAD or PET-OMat) where that lies near the starting structure, and from the starting structure too where the guess goes far. A few collinear magnetic orders are tried wherever a moment survives, and the relaxation keeps the starting symmetry unless such an order lowers it. All this is at 0 K, for perfectly ordered crystals, without zero-point energy, spin–orbit coupling or a Hubbard U. VASP gives the energies, forces and stresses, and our own optimiser moves the atoms and the cell, with the stress corrected for the finite cutoff.", "caveats": ["Spin–orbit coupling, which is left out, may narrow this gap. In our tests on 207 iodides, pooled over methods from PBE and r²SCAN to hybrids and G₀W₀, it took 0.2 eV off the gap in the median, and up to 0.5."]}, "values": {"volume_Å3_per_atom": 45.0, "density_g_per_cm3": 4.7, "formation_energy_eV_per_atom": -0.931, "band_gap_eV": 1.34, "least_direct_gap_eV": 1.39, "magnetic_order": "none"}, "structure": {"cell": {"a": 8.38, "c": 10.36}, "sites": [["Cs", "1a", 0, 0, 0], ["Cs", "2d", "1/3", "2/3", 0.3296], ["Sb", "2d", "1/3", "2/3", 0.8096], ["I", "3e", 0.5, 0, 0], ["I", "6i", 0.164, 0.836, 0.6604]], "relaxed_in": "optB86b-vdW", "starting_structure": "a measured one from the Crystallography Open Database", "before_relaxation": {"space_group": "P-3m1", "cell": {"a": 8.435, "c": 10.39}, "sites": [["Cs", "1a", 0, 0, 0], ["Cs", "2d", "1/3", "2/3", 0.3257], ["Sb", "2d", "1/3", "2/3", 0.8096], ["I", "3e", 0.5, 0, 0], ["I", "6i", 0.1677, 0.8323, 0.6608]]}}, "measured": ["Measured at an unlisted temperature: a = 8.435 Å and c = 10.390 Å (Zhurnal Strukturnoi Khimii 40, 705, 1999; COD 1520793). The relaxed volume is 1.6% smaller. In the measured cell, the relaxed fractional coordinates put every atom within 0.06 Å of its measured place."], "notes_on_the_results": {"notes": ["Relaxed Cs₃Sb₂I₉: space group P-3m1, 14 atoms in the primitive cell, 45.00 Å³ per atom, 4.70 g/cm³", "Neighbours: Cs1 has 12 I (6 at 4.19 and 6 at 4.25 Å) [CsI₁₂ cuboctahedron]. Cs2 has 12 I (3 at 4.18, 6 at 4.19 and 3 at 4.22 Å) [CsI₁₂ cuboctahedron]. Sb has 6 I (3 at 2.90 and 3 at 3.12 Å) [SbI₆ octahedron, angles 84 to 94°]. I1 has 2 Sb at 3.12 Å (180° apart) and 4 Cs (2 at 4.18 and 2 at 4.19 Å). I2 has 1 Sb at 2.90 Å and 4 Cs (2 at 4.19, 1 at 4.22 and 1 at 4.25 Å).", "Formation energy: −0.931 eV per atom, from bcc Cs (space group Im-3m), rhombohedral Sb (space group R-3m) and solid I₂ (space group Cmce).", "Magnetism: no moments survive from a start with parallel spins.", "Band gap (optB86b-vdW): 1.34 eV, indirect, from a point near k = (0.15, 0.1, 0.01) to Γ. At their nearest, the two edges' k-points lie 0.19 Å⁻¹ apart. The least direct gap is 1.39 eV, at Γ. Spin–orbit coupling, which is left out, may narrow this gap. In our tests on 207 iodides, pooled over methods from PBE and r²SCAN to hybrids and G₀W₀, it took 0.2 eV off the gap in the median, and up to 0.5. Here k is in the reciprocal axes of the conventional cell."]}, "run_times": {"this_calculation": ["VASP, optB86b-vdW single point (14 atoms, 9 k-points, spin-polarised, light settings): 82 s on 16 vCPUs (AMD EPYC).", "The learned potential PET-OMat, finite-difference Hessian to precondition DFT's relaxation, 2 runs (14 atoms): 9 to 11 s each on 4 vCPUs (AMD EPYC).", "VASP, optB86b-vdW relaxation, 2 runs (14 atoms): 2.9 min (36 k-points, 3 steps) and 8.0 min (9 k-points, 5 steps) on 16 vCPUs (AMD EPYC).", "VASP, optB86b-vdW single point with band energies (14 atoms, 18 k-points, bands at 80 k-points): 9.5 min on 16 vCPUs (AMD EPYC).", "Together these used 5.8 vCPU-hours."]}}